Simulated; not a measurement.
{"formula": "Pd3AuBi", "space_group": "P2_1/m", "property": "electric field gradients and quadrupole couplings", "method": {"name": "r²SCAN", "program": "our DFT code", "known_error": "These runs use's own PAW data, which differ from the ground state's."}, "notes": ["Spin–orbit coupling is left out, which can move the gradients at and beside Au and Bi. In our tests it moved some heavy elements' by next to nothing, and Bi's in Bi₂Se₃ by over half."], "caution": "Some of these results are doubtful; see the notes after them.", "structure": {"cell": {"a": 5.166, "b": 4.661, "c": 7.63, "beta": 108.67}, "sites": [["Pd", "2e", 0.038, 0.25, 0.3971], ["Pd", "2e", 0.4302, 0.25, 0.2024], ["Pd", "2e", 0.8366, 0.25, 0.9954], ["Au", "2e", 0.6357, 0.25, 0.5881], ["Bi", "2e", 0.2313, 0.25, 0.804]], "relaxed_in": "r²SCAN", "starting_structure": "a calculated one from the Alexandria database"}, "values": {"sites": {"Pd1": {"Vzz_1e21_V_per_m2": -3.41, "asymmetry": 0.2, "isotope": "105Pd", "quadrupole_coupling_size_MHz": 54.4, "highest_NQR_line_MHz": 16.2}, "Pd2": {"Vzz_1e21_V_per_m2": -1.97, "asymmetry": 0.91, "isotope": "105Pd", "quadrupole_coupling_size_MHz": 31.4, "highest_NQR_line_MHz": 8.43}, "Pd3": {"Vzz_1e21_V_per_m2": 3.06, "asymmetry": 0.58, "isotope": "105Pd", "quadrupole_coupling_size_MHz": 48.9, "highest_NQR_line_MHz": 13.9}, "Au": {"Vzz_1e21_V_per_m2": 7.54, "asymmetry": 0.99, "isotope": "197Au", "quadrupole_coupling_size_MHz": 99.8, "highest_NQR_line_MHz": 57.5}, "Bi": {"Vzz_1e21_V_per_m2": 19.2, "asymmetry": 0.46, "Vzz_axis": "at 39° to its shortest bond (to Pd)", "isotope": "209Bi", "quadrupole_coupling_size_MHz": 196, "highest_NQR_line_MHz": 32.1}}}, "ground_state": {"method": "r²SCAN", "program": "our DFT code", "energy_above_hull_meV_per_atom": 23, "magnetic_order": "none"}, "notes_on_the_results": {"notes": ["The gradients are for atoms at rest. Vzz is the tensor's principal value of largest size. A coupling is the size of eQVzz/h, for the isotope's tabulated quadrupole moment Q (Stone, IAEA, INDC(NDS)-0833, 2021, and for Bi arXiv:2503.19488). A site's number counts its element's sites in the structure's order.", "By Löwdin's projections in our DFT code, Bi's p orbital along the axis of Vzz holds 1.01 electrons, and the two across it 1.06 each on average. These counts move charge from anions to cations, so they compare only between sites with like neighbours, and to about 0.03 electron. In our tests an imbalance of under 0.2 electron followed the gradient poorly.", "The gradient at Pd1, Pd2 and Pd3 is what is left of large parts that cancel. In our repeats of gradients over 0.3 × 10²¹ V/m² that passed our other checks, our DFT code's and VASP's sizes differed by over a quarter at 3 of 36 sites of Pd.", "The gradient at Au is less sure than the known error says. Those of linear gold(I) were 11 to 38% too small, and those of square-planar gold(III) up to 1.9 mm/s off, most of all where the measured one is near zero.", "At Pd1, Pd2, Pd3 and Au, a coarser mesh of k-points may change the gradient by up to a quarter, or by 0.04 × 10²¹ V/m² where it is small.", "Where the asymmetry is near 1, Vzz's sign and axis say little.", "The remaining notes are on the crystal's structure and ground state.", "The crystal's relaxation began in space group P-1 with 10 atoms in the primitive cell, and ended within 0.03 Å of the higher symmetry of space group P2_1/m."]}, "run_times": {"this_property": ["Our DFT code, r²SCAN single point with electric field gradients (10 atoms, 2,304 k-points): 2.0 min on 16 vCPUs (Intel Xeon).", "Our DFT code, r²SCAN single point with electric field gradients on a coarser k-mesh as a check (10 atoms, 1,080 k-points): 26 s on 16 vCPUs (Intel Xeon).", "Our DFT code, r²SCAN single point (10 atoms, 490 k-points): 20 s on 16 vCPUs (AMD EPYC).", "Together these used 44 vCPU-minutes."]}}